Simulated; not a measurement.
{"formula": "TiP2O6F2", "space_group": "P-3m1", "property": "Seebeck coefficient against doping and temperature", "of": {"carriers": "holes"}, "method": {"name": "Boltzmann equation at a constant relaxation time, on r²SCAN's bands with spin–orbit coupling and without rVV10", "program": "The DFT code and BoltzTraP2 26.3.1", "known_error": "In our only tests with gaps over 1 eV in r²SCAN, on three oxides and TiCoSb, whose gaps reach 2.2 eV, it fell short of all 14 measured coefficients, typically by a third."}, "notes": ["BoltzTraP2 interpolated the bands from 54 k-points that symmetry leaves distinct, and misses further points near the edges by about 1 meV.", "Each mass is that of one parabolic band with as many holes and the same conductivity or Seebeck coefficient.", "While one sign of carrier conducts, the coefficient depends on how the relaxation time changes with energy, and not on its length. The second set of values has scattering in proportion to the density of states, which in doped crystals missed measurements by more, nearly always falling short, and sometimes had the wrong sign.", "The highest power factor is sought among the dopings of 10¹⁷ to 10²¹ per cm³ that give the coefficient the carriers' own sign, and leave the Fermi level within 0.5 eV of the gap.", "Doping only moves the Fermi level in the static crystal's bands, which is crude at 10²¹ per cm³. Phonon drag and polarons are left out, and whether the crystal can be so doped or so heated isn't calculated.", "The remaining notes are on the crystal's structure and ground state.", "The gap in r²SCAN+rVV10 is typically 20 to 30% too narrow, by our tests."], "caution": "Some of these results are doubtful; see the notes after them.", "structure": {"cell": {"a": 5.239, "c": 5.78}, "sites": [["Ti", "1a", 0, 0, 0], ["P", "2d", "1/3", "2/3", 0.2616], ["O", "6i", 0.173, 0.827, 0.1934], ["F", "2d", "1/3", "2/3", 0.5293]], "relaxed_in": "r²SCAN+rVV10", "starting_structure": "a calculated one, made by putting other elements into a structure from the Materials Project or the Crystallography Open Database and relaxing it with the learned potential PET-OMat"}, "values": {"net_doping_per_cm3": [1e+18, 1e+19, 1e+20, 1e+21], "seebeck_coefficient_microvolt_per_K": {"300 K": [643, 445, 248, 67], "600 K": [704, 506, 307, 114], "900 K": [740, 542, 343, 149]}, "seebeck_coefficient_with_scattering_by_density_of_states_microvolt_per_K": {"300 K": [623, 426, 232, 59], "600 K": [688, 490, 292, 95], "900 K": [717, 518, 320, 119]}, "seebeck_coefficient_by_axis_microvolt_per_K": {"a": {"300 K": [643, 445, 248, 67], "600 K": [704, 506, 308, 114], "900 K": [740, 542, 344, 149]}, "c": {"300 K": [566, 367, 170, 9], "600 K": [631, 432, 235, 62], "900 K": [710, 513, 319, 183]}}, "conductivity_over_relaxation_time_1e18_per_ohm_m_s": {"300 K": [0.014, 0.14, 1.3, 12], "600 K": [0.013, 0.13, 1.2, 12], "900 K": [0.011, 0.11, 1.1, 10]}, "conductivity_over_relaxation_time_by_axis_1e18_per_ohm_m_s": {"a": {"300 K": [0.02, 0.2, 2.0, 19], "600 K": [0.019, 0.19, 1.9, 17], "900 K": [0.017, 0.17, 1.7, 15]}, "c": {"300 K": [0.0002, 0.0019, 0.017, 0.053], "600 K": [9.9e-05, 0.00098, 0.009, 0.045], "900 K": [6.8e-05, 0.00068, 0.0065, 0.046]}}, "fermi_level_below_the_valence_band_top_eV": {"300 K": [-0.13, -0.07, -0.01, 0.11], "600 K": [-0.31, -0.2, -0.07, 0.09], "900 K": [-0.51, -0.33, -0.15, 0.07]}, "conductivity_mass_in_electron_masses": {"300 K": [2.1, 2.1, 2.1, 2.3], "600 K": [2.2, 2.2, 2.3, 2.4], "900 K": [2.5, 2.5, 2.5, 2.7]}, "seebeck_mass_in_electron_masses": {"300 K": [3.2, 3.2, 3.1, 2.3], "600 K": [2.6, 2.5, 2.5, 2.1], "900 K": [2.2, 2.2, 2.2, 2.0]}, "highest_power_factor_over_relaxation_time_1e10_W_per_m_K2_s": {"300 K": 9.7, "600 K": 18, "900 K": 23}, "doping_at_that_power_factor_per_cm3": {"300 K": 3e+20, "600 K": 5e+20, "900 K": 7e+20}, "seebeck_coefficient_at_that_power_factor_microvolt_per_K": {"300 K": 167, "600 K": 173, "900 K": 180}, "gap_of_these_bands_eV": 2.8}, "ground_state": {"method": "r²SCAN+rVV10", "program": "dft", "energy_above_hull_meV_per_atom": 0, "magnetic_order": "none"}, "notes_on_the_results": {"notes": ["The bands have a gap of 2.80 eV, against a gap of 2.80 eV without spin–orbit coupling.", "Within 0.3 eV of their top, the valence bands have maxima at Γ (one valley).", "The values without an axis are for grains of all orientations side by side. It can conduct under 5% as well along c as it does at best, so the coefficient there is of little use."]}, "run_times": {"this_property": ["r²SCAN single point, 2 runs (11 atoms): 7 s (100 k-points) and 10 s (336 k-points) on 4 vCPUs (Intel Xeon).", "r²SCAN single point with band energies, 2 runs (11 atoms, 100 k-points): 6 s (bands at 4 k-points) and 12 s (bands at 78 k-points) on 4 vCPUs (Intel Xeon).", "r²SCAN+SOC single point with band energies, 2 runs (11 atoms, 100 k-points): 9 s (bands at 32 k-points) and 11 s (bands at 42 k-points) on 16 vCPUs (Intel Xeon).", "BoltzTraP2, band interpolation and Boltzmann transport (11 atoms, 7 bands, 54 irreducible k-points): 6 s on 4 vCPUs (AMD EPYC).", "BoltzTraP2, band interpolation and search for valleys (11 atoms, 7 bands, 54 irreducible k-points): 3 s on 4 vCPUs (AMD EPYC).", "Together these used 8.3 vCPU-minutes."]}}